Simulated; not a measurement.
{"formula": "LaAgMo2O8", "space_group": "I-4", "property": "elastic stiffness", "method": {"name": "r²SCAN, from the stresses under strains of about 1% with the atoms relaxed, at 0 K", "program": "dft", "known_error": "In our tests of r²SCAN on semiconductors and insulators without moments, the bulk modulus was typically 6% from the measured one (167 crystals), and the shear modulus 4%, mostly too high (57)."}, "notes": ["The constants are the independent ones, in Voigt's notation, with x along a and y in the plane of a and b.", "The first three moduli are a polycrystal's, as Hill's means of Reuss's and Voigt's bounds, and they give the sound speeds and the Debye temperature. The hydrostatic bulk modulus is a single crystal's, in the limit of zero pressure. The minimum conductivity is Cahill's estimate of what vibrations alone would carry in the same solid fully disordered, at high temperature, and isn't the crystal's.", "An elastically stable crystal can still have unstable vibrations.", "The remaining notes are on the crystal's structure and ground state.", "r²SCAN puts Cu's and Ag's filled d levels too high, so such a compound's gap is typically 0.8 to 1.5 eV too narrow, and can close."], "structure": {"cell": {"a": 5.372, "c": 11.588}, "sites": [["Ag", "2a", 0, 0, 0], ["La", "2c", 0, 0.5, 0.25], ["Mo", "2b", 0, 0, 0.5], ["Mo", "2d", 0, 0.5, 0.75], ["O", "8g", 0.1407, 0.2336, 0.4133], ["O", "8g", 0.1482, 0.7372, 0.832]], "relaxed_in": "r²SCAN", "starting_structure": "a calculated one from the Alexandria database"}, "values": {"bulk_modulus_GPa": 81.7, "shear_modulus_GPa": 27.9, "young_modulus_GPa": 75.2, "poisson_ratio": 0.35, "elastically_stable": true, "elastic_constants_GPa": {"C11": 127, "C12": 71.0, "C13": 56.9, "C33": 115, "C44": 22.9, "C66": 38.3, "C16": 11.0}, "density_g_per_cm3": 5.63, "hydrostatic_bulk_modulus_GPa": 81.3, "bulk_modulus_bounds_GPa": [81.3, 82.1], "shear_modulus_bounds_GPa": [26.8, 29.1], "universal_anisotropy_index": 0.45, "bulk_over_shear_modulus": 2.92, "young_moduli_along_x_y_z_GPa": [73.9, 73.9, 82.0], "linear_compressibilities_along_x_y_z_per_TPa": [3.55, 3.55, 5.19], "longitudinal_sound_speed_km_per_s": 4.6, "transverse_sound_speed_km_per_s": 2.23, "mean_sound_speed_km_per_s": 2.5, "debye_temperature_K": 310, "minimum_lattice_thermal_conductivity_W_per_m_K": 0.87}, "ground_state": {"method": "r²SCAN", "program": "dft", "energy_above_hull_meV_per_atom": 0, "magnetic_order": "none"}, "run_times": {"this_property": ["r²SCAN relaxation in a fixed cell for the elastic constants, 5 runs (12 atoms, 128 k-points): from 9 s (1 step) to 31 s (6 steps) on 16 vCPUs (AMD EPYC), summing to 1.7 min."]}}